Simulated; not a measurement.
{"formula": "Ba2Pd5In4", "space_group": "Fmmm", "property": "surface energy and work function", "of": {"face": "(0 1 0)", "terminations": ["2 In, with 4 Pd at 0.92 Å beneath it as cut", "Ba2Pd, with 2 In at 1.70 Å beneath it as cut"]}, "method": {"name": "r²SCAN on a slab", "program": "dft", "known_error": "In our r²SCAN tests, work functions were 0.2 eV too low on average and up to 0.7 (37 faces of 16 crystals), and five elements' mean surface energies within 21% of measurement; compounds' are untested."}, "notes": ["The surface stress is rough: in our test on one face of a metal, it went from 0.8 to 1.9 N/m with the mesh and the thickness.", "The cut breaks 15.9 Ba–In (3.50 to 4.27 Å), 15.9 Ba–Pd (3.59 to 3.73 Å), 4.0 In–In (3.39 Å), 4.0 Pd–In (2.69 Å) and 4.0 Pd–Pd (3.03 Å) bonds per nm², for the two new faces together.", "The slab's two sides differ, so its energy and stress are their means, and any pair of numbers is in the order of the terminations.", "The slab is bare and stoichiometric. A learned potential (PET-OMat) chose its cut and starting positions, from which r²SCAN relaxed it, with its middle held. A reconstruction may have been missed, and no other thickness was tried."], "values": {"mean_surface_energy_J_per_m2": 0.81, "work_function_eV": [4.05, 2.5], "mean_tensile_surface_stress_averaged_over_directions_N_per_m": 0.8, "outer_atoms_move_out_from_slab_middle_A": [{"In": -0.06}, {"Ba": -0.1, "Pd": -0.12}]}, "structure": {"cell": {"a": 6.129, "b": 10.471, "c": 16.369}, "sites": [["Ba", "8i", 0, 0, 0.367], ["Pd", "4a", 0, 0, 0], ["Pd", "8e", 0.25, 0.25, 0], ["Pd", "8f", 0.25, 0.25, 0.25], ["In", "16m", 0, 0.1621, 0.1275]], "relaxed_in": "r²SCAN", "starting_structure": "a calculated one from the Alexandria database", "slab": {"atoms": 22, "thickness_A": 10.5, "surface_cell": {"a": 6.13, "b": 8.74, "gamma": 110.5}}}, "ground_state": {"method": "r²SCAN", "program": "dft", "energy_above_hull_meV_per_atom": 47, "magnetic_order": "none"}, "notes_on_the_results": {"notes": ["Another cut of this face gives 0.78 J/m²."]}, "run_times": {"this_property": ["The learned potential PET-OMat, first guess at the structure, which DFT may not use (11 atoms): 11 s on 4 vCPUs (AMD EPYC).", "The learned potential PET-OMat, screening and relaxations of candidate slabs, 3 runs (at most 112 atoms): from 52 s (1 face) to 6.1 min (14 faces) on 16 vCPUs (AMD EPYC), summing to 8.3 min.", "r²SCAN relaxation in a fixed cell, 6 runs (cell with vacuum): from 26 s (22 atoms, 36 k-points, 5 steps) to 4.7 min (33 atoms, 30 k-points, 6 steps) on 16 vCPUs, summing to 13 min.", "r²SCAN single point, 12 runs: from 31 s (22 atoms, 81 k-points, cell with vacuum) to 6.2 min (66 atoms, 36 k-points, cell with vacuum) on 16 vCPUs, summing to 20 min.", "Together these used 11 vCPU-hours.", "These runs were for 6 cuts of its faces together."]}}